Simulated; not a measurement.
{"formula": "Zn3In2S6", "space_group": "P3m1", "property": "relaxed structure and ground state", "method": {"name": "PBEsol", "program": "dft", "in_general": "The crystal is relaxed with density functional theory in a plane-wave PAW code, using PBEsol, a GGA functional, with spin. DFT starts from a learned potential's guess (PET-MAD or PET-OMat) where that lies near the starting structure, and from the starting structure too where the guess goes far. A few collinear magnetic orders are tried wherever a moment survives, and the relaxation keeps the starting symmetry unless such an order lowers it. All this is at 0 K, for perfectly ordered crystals, without zero-point energy, spin–orbit coupling, a Hubbard U or long-range dispersion forces."}, "structure": {"cell": {"a": 3.848, "c": 18.1}, "sites": [["Zn", "1a", 0, 0, 0], ["Zn", "1a", 0, 0, 0.4219], ["Zn", "1b", "1/3", "2/3", 0.5896], ["In", "1b", "1/3", "2/3", 0.1845], ["In", "1c", "2/3", "1/3", 0.7957], ["S", "1a", 0, 0, 0.242], ["S", "1a", 0, 0, 0.5552], ["S", "1a", 0, 0, 0.8759], ["S", "1b", "1/3", "2/3", 0.0454], ["S", "1b", "1/3", "2/3", 0.3838], ["S", "1b", "1/3", "2/3", 0.7226]], "relaxed_in": "PBEsol", "starting_structure": "a calculated one from the Materials Project", "before_relaxation": {"space_group": "P3m1", "cell": {"a": 3.906, "c": 18.784}, "sites": [["Zn", "1a", 0, 0, 0], ["Zn", "1a", 0, 0, 0.4266], ["Zn", "1b", "1/3", "2/3", 0.5981], ["In", "1b", "1/3", "2/3", 0.1764], ["In", "1c", "2/3", "1/3", 0.8028], ["S", "1a", 0, 0, 0.2313], ["S", "1a", 0, 0, 0.5636], ["S", "1a", 0, 0, 0.8804], ["S", "1b", "1/3", "2/3", 0.0429], ["S", "1b", "1/3", "2/3", 0.3894], ["S", "1b", "1/3", "2/3", 0.7323]]}}, "values": {"volume_Å3_per_atom": 21.1, "density_g_per_cm3": 4.42, "formation_energy_eV_per_atom": -0.651, "band_gap_eV": 0.12, "least_direct_gap_eV": 0.12, "magnetic_order": "none"}, "notes_on_the_results": {"notes": ["Relaxed Zn₃In₂S₆: space group P3m1, 11 atoms in the primitive cell, 21.10 Å³ per atom, 4.42 g/cm³", "Neighbours: Zn1, Zn2 and Zn3 have 4 S at 2.25 to 2.41 Å [ZnS₄ tetrahedron, angles 106 to 113°]. In1 has 4 S (3 at 2.45 and 1 at 2.52 Å) [InS₄ tetrahedron, angles 103 to 115°]. In2 has 6 S (3 at 2.59 and 3 at 2.65 Å) [InS₆ octahedron, angles 85 to 96°]. S1 has 3 In at 2.45 Å. S2 has 4 Zn (3 at 2.31 and 1 at 2.41 Å). S3 and S6 have 1 Zn at 2.25 to 2.41 Å and 3 In at 2.59 to 2.65 Å. S4 has 3 Zn at 2.37 Å and 1 In at 2.52 Å. S5 has 3 Zn at 2.33 Å. The shortest Zn–Zn distance is 3.76 Å and In–In 3.85 Å.", "The strongest bonds, judged by their lengths, form layers, and the shortest contact between those is Zn–S at 3.26 Å.", "DFT ends in this structure both from the starting structure and from a learned potential's guess.", "Formation energy: −0.651 eV per atom, from hcp Zn (space group P6_3/mmc), tetragonal In (space group I4/mmm) and orthorhombic S₈ (space group Fddd).", "Magnetism: no moments survive from a start with parallel spins.", "Band gap (PBEsol): 0.12 eV, direct, at Γ. The valence bands are as high at A, to within 0.01 eV."]}, "run_times": {"this_calculation": ["PBEsol single point, 6 runs (11 atoms): from 9 s (98 k-points, light settings) to 15 s (200 k-points) on 4 vCPUs (Intel Xeon), summing to 72 s.", "PBEsol relaxation, 4 runs (11 atoms): from 9 s (36 k-points, 3 steps) to 36 s (200 k-points, 7 steps) on 4 vCPUs (Intel Xeon), summing to 82 s.", "PBEsol single point with band energies, 2 runs (11 atoms, 144 k-points): 16 s (bands at 12 k-points) and 21 s (bands at 79 k-points) on 4 vCPUs (Intel Xeon).", "Together these used 13 vCPU-minutes."]}}